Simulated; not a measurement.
{"formula": "La3PdPt3", "space_group": "Imm2", "property": "relaxed structure and formation energy", "method": {"name": "r²SCAN", "program": "our DFT code", "known_error": "On alloys and other crystals with few anions or none in our tests, it missed measured formation enthalpies by 0.05 eV per atom and volumes by 1.5% on average. Its competing phases and elements may have used any of our builds. Put on one zero, their energies agreed within 0.13 meV per atom in nine of ten, but about one magnetic run in fifty ended in another state."}, "notes": ["A learned potential took the relaxation's first steps, and DFT finished it. No distortion of lower symmetry was looked for, except any that an order of spins or orbitals brings, so the crystal may be unstable against one.", "The values with spin–orbit coupling rest on a further run, with no atom moved. All the others leave it out. In our tests on six compounds, our DFT code and VASP differed by 0.01 eV per atom on average in the coupling's effect on the formation energy.", "The hull is built from a list of measured and predicted phases of these elements, in the same method. Most of those were relaxed by a learned potential and then loosely by DFT, which in a few left the potential's cell as it was.", "In our tests the cohesive energies of 22 transition metals missed by 0.4 eV per atom on average, and a compound carries its elements' errors in proportion.", "The states at the Fermi level are averaged over about 0.1 eV.", "A label such as La1 counts that element's sites, in the structure's order.", "The formation energy is relative to double hcp La, fcc Pd (ferromagnetic in r²SCAN, unlike the real metal; the moments lower that metal by about 10 meV per Pd atom) and fcc Pt.", "Our list of phases has no other structure of this formula, so none was compared."], "structure": {"cell": {"a": 4.021, "b": 4.259, "c": 19.925}, "sites": [["La", "2a", 0, 0, 0], ["La", "2a", 0, 0, 0.3683], ["La", "2b", 0, 0.5, 0.1804], ["Pd", "2b", 0, 0.5, 0.7521], ["Pt", "2a", 0, 0, 0.5253], ["Pt", "2a", 0, 0, 0.8429], ["Pt", "2b", 0, 0.5, 0.6194]], "relaxed_in": "r²SCAN", "before_relaxation": {"source": "a calculated one from the Alexandria database", "space_group": "Imm2", "cell": {"a": 4.019, "b": 4.299, "c": 19.908}, "sites": [["La", "2a", 0, 0, 0], ["La", "2a", 0, 0, 0.3694], ["La", "2b", 0, 0.5, 0.1809], ["Pd", "2b", 0, 0.5, 0.7527], ["Pt", "2a", 0, 0, 0.5254], ["Pt", "2a", 0, 0, 0.8438], ["Pt", "2b", 0, 0.5, 0.6192]]}}, "values": {"formation_energy_eV_per_atom": -1.139, "energy_above_hull_meV_per_atom": 33, "cohesive_energy_eV_per_atom": 5.84, "band_gap_eV": 0.0, "states_at_fermi_level_per_eV_per_atom": 0.63, "unenhanced_sommerfeld_coefficient_mJ_per_K2_per_mol_of_atoms": 1.49, "density_g_per_cm3": 10.79, "volume_Å3_per_atom": 24.37, "magnetic_order": "none", "formation_energy_with_spin_orbit_eV_per_atom": -1.102, "band_gap_with_spin_orbit_eV": 0.0, "states_at_fermi_level_with_spin_orbit_per_eV_per_atom": 0.64, "dimensions_of_bonding": 3, "is_polar": true, "nearest_neighbours_Å": {"Pd–Pt": 2.64, "Pt–Pt": 2.84, "La–Pt": 2.97}, "neighbours": {"La1": "7 Pt (4 at 2.97, 2 at 3.11 and 1 at 3.13 Å) and 6 La (4 at 3.93 and 2 at 4.02 Å)", "La2": "5 Pt (4 at 2.97 and 1 at 3.13 Å), 2 Pd at 3.07 Å and 6 La (4 at 3.93 and 2 at 4.02 Å)", "La3": "8 Pt (4 at 3.17, 2 at 3.69 and 2 at 3.81 Å), 4 Pd at 3.26 Å and 2 La at 4.02 Å", "Pd": "3 Pt (1 at 2.64 and 2 at 2.79 Å) and 6 La (2 at 3.07 and 4 at 3.26 Å)", "Pt1": "2 Pt at 2.84 Å and 7 La (4 at 2.97, 1 at 3.13 and 2 at 3.69 Å)", "Pt2": "2 Pd at 2.79 Å and 7 La (4 at 2.97, 1 at 3.13 and 2 at 3.81 Å)", "Pt3": "1 Pd at 2.64 Å, 2 Pt at 2.84 Å and 6 La (2 at 3.11 and 4 at 3.17 Å)"}, "lowest_mixture_of_other_formulas": [{"formula": "LaPt", "space_group": "Cmcm", "share_of_atoms": 0.476, "formation_energy_eV_per_atom": -1.273, "structure_is_from": "the Materials Project"}, {"formula": "La3Pt4", "space_group": "R-3", "share_of_atoms": 0.333, "formation_energy_eV_per_atom": -1.23, "structure_is_from": "the Materials Project"}, {"formula": "LaPd3", "space_group": "Pm-3m", "share_of_atoms": 0.191, "formation_energy_eV_per_atom": -0.82, "structure_is_from": "the Materials Project"}], "energy_above_that_mixture_meV_per_atom": 33}, "notes_on_the_results": {"notes": ["The relaxed crystal is itself among the listed phases, one from Alexandria.", "No lower state came from starting with parallel or opposed spins."]}, "run_times": {"relaxation_and_ground_state": ["The learned potential PET-MAD, first guess at the structure, which DFT may not use (7 atoms): 13 s on 4 vCPUs (AMD EPYC).", "Our DFT code, r²SCAN single point, 9 runs (7 atoms): from 10 s (200 k-points, light settings) to 55 s (200 k-points, spin-polarised, light settings) on 4 vCPUs, summing to 4.3 min.", "Our DFT code, r²SCAN single point, 2 runs (14 atoms, 100 k-points, spin-polarised, light settings): 17 s each on 16 vCPUs (AMD EPYC).", "Our DFT code, r²SCAN relaxation, 2 runs (7 atoms): 15 s (560 k-points, 5 steps) and 16 s (243 k-points, 7 steps) on 16 vCPUs.", "Our DFT code, r²SCAN single point with band energies (7 atoms, 240 k-points, bands at 229 k-points): 31 s on 16 vCPUs (Intel Xeon).", "Our DFT code, r²SCAN single point with density of states (7 atoms, 147 k-points, 1,176-point k-mesh for the density of states): 20 s on 16 vCPUs (Intel Xeon).", "Our DFT code, r²SCAN+SOC single point with density of states (7 atoms, 147 k-points, 1,176-point k-mesh for the density of states): 82 s on 16 vCPUs (Intel Xeon).", "Together these used 71 vCPU-minutes."]}}